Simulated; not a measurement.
{"subject": "Ge with Sn on 1.85% of the Ge sites (8.1×10²⁰ cm⁻³)", "series": ["Dopants on 1.85% of the Ge sites of Ge (8.1×10²⁰ cm⁻³)", "Sn in Ge"], "host": {"name": "Ge", "space_group": "Fd-3m", "conventional_vectors_ang": {"a": [5.676, 0.0, 0.0], "b": [0.0, 5.676, 0.0], "c": [0.0, 0.0, 5.676]}, "about": "Its lattice was relaxed beforehand in our DFT code, with r²SCAN. Its conduction edge is taken at L, whose valleys hold nearly all of its electrons, though at this lattice most of these methods put the valley at Γ a little lower.", "conduction_edge_at": "L", "valence_edge_at": "Γ"}, "cell": {"about": "One neutral dopant in a periodic cell with the undoped lattice, so the dopants form an ordered array, all of them substitutional, with no pairs, clusters or compensating defects. It doesn't show whether so much can be dissolved, or how much of it would be active in a real sample. In particular, one neutral dopant can't form a negative DX centre by taking another's electron.", "formula": "Ge53Sn", "nearest_dopants_apart_ang": 12.0, "vectors_ang": [[0.0, 8.515, 8.515], [8.515, 0.0, 8.515], [8.515, 8.515, 0.0]]}, "structure": {"method": "r²SCAN in VASP 6.6.1 (our patched build), on a k-mesh of 3×3×3, through Γ, with our own optimiser. PBEsol first relaxed 6 starts with no symmetry in a cell of 64 atoms: the dopant on its site, with its neighbours moved out or in, with a bond broken in either of two ways, and shaken. r²SCAN then relaxed the lowest few there, each with the symmetry that it nearly had, and the best once more with no symmetry and a bond stretched. The lowest, and up to three others that might be lower at this concentration, were then relaxed in this cell. A form with less symmetry is taken only if it's lower by about 0.03 eV. In r²SCAN, a dopant whose valence differs from the replaced atom's began with a moment, and unless one is given lost it, or was lower without it. A hybrid's own relaxation, which wasn't run, might trap a carrier that this leaves free.", "site": "Ge site, beside 4 Ge", "point_group": "-43m", "keeps_the_site's_symmetry": true, "dopant's_move_ang": 0.0, "bonds_ang": ["Ge 2.573", "Ge 2.573", "Ge 2.573", "Ge 2.573"], "the_replaced_atom's_bonds_ang": ["Ge 2.458", "Ge 2.458", "Ge 2.458", "Ge 2.458"], "atoms_near_the_dopant_ang": ["Sn 0.000 0.000 0.000", "Ge -1.486 1.486 1.486", "Ge 1.486 -1.486 1.486", "Ge -1.486 -1.486 -1.486", "Ge 1.486 1.486 -1.486", "Ge 2.853 2.853 -0.002", "Ge -2.853 -2.853 -0.002", "Ge 2.853 -0.002 2.853", "Ge 0.001 -2.853 2.853", "Ge -2.853 -0.002 -2.853", "Ge 0.001 2.853 -2.853", "Ge -0.002 2.853 2.853", "Ge -2.853 0.001 2.853", "Ge -2.853 2.853 0.001", "Ge -0.002 -2.853 -2.853", "Ge 2.853 0.001 -2.853", "Ge 2.853 -2.853 0.001"]}, "lattice_strain": {"method": "r²SCAN in VASP 6.6.1 (our patched build): the doped cell's stress, less the undoped cell's and corrected for the plane waves' cutoff and the forces left on its atoms, over the host's stiffness. This is the strain that would free the cell, to first order, averaged over the dopant's orientations. It includes the free carriers' own effect. The bands below are at the undoped lattice, and the gap's further change is the undoped host's under this strain, in r²SCAN.", "known_error": "Against measured lattices, for 17 dopants in Si, Ge, diamond, GaAs, GaSb and two oxides, the median error in the strain over the dopants' density was 0.25 Å³, or 9%, with every sign right, which passed our check. In those oxides, Nb's in SrTiO₃ was 1% too large, and Sn's in In₂O₃ 37% too small. It has no layered host.", "mean_linear_strain_percent": 0.303, "linear_strain_over_the_dopants'_density_ang3": 3.75, "gap's_further_change_eV": -0.031}, "bands": {"method": "Each method is a self-consistent run in VASP 6.6.1 (our patched build) on the structure above, with a Gaussian smearing of 0.08 eV and no spin–orbit coupling. Our own script unfolds its orbitals by projecting them on the host's Bloch states. A doped cell's band edge is where most of the weight of the host's edge state has gone, so the dopant's own states may lie in the gap beyond it. Where the dopant splits degenerate states, an edge or valley is the mean of those that fold onto one k-point of the cell. Changes are from the same cell with no dopant, and an edge's own shift is against the mean potential at the cores of the host's atoms beyond the dopant's neighbours. A share on an atom is that of the weight within all the atoms' spheres. Carriers count as free where over half of their orbital (or 35%, if that gives a whole number of them) lies on the host's few states nearest the edge, or nearly all on its nearest dozen, and the edge itself holds some. Two filled orbitals that share one such state evenly count as one. The plane waves reach 330 eV, with the PAW files Ge_GW and Sn_d.", "known_error": "It missed our check on the differences between one host's dopants. In our tests on F in ZnO and Al in Si, a cutoff of 620 eV with finer grids moved the meta-GGAs' change of gap, Fermi level and mass by at most 1%. For Al in 54 atoms of Si, a finer k-mesh moved HSE06's by 3%, 1% and under 1%. The array's shape matters. For 147 dopants in two shapes of cell, scaled to one concentration, r²SCAN's change of gap differed by a median of 0.012 eV (28% of it), and for one in ten by over 0.04 eV, or more than its own size.", "HSE06, a screened hybrid": {"k_mesh": "2×2×2, through Γ", "spin": "It was run without spin.", "outcome": "It gives no free carriers.", "undoped_gap_eV": 0.752, "gap_change_eV": -0.006, "conduction_edge": {"shift_eV": 0.024, "weight_kept_percent": 99, "on_the_dopant_percent": 1.2}, "valence_edge": {"shift_eV": 0.03, "weight_kept_percent": 99, "on_the_dopant_percent": 3.2}, "gap_between_the_cell's_filled_and_empty_bands_at_the_k_points_run_eV": 0.698, "next_valleys": [{"band": "conduction", "at": "Γ", "from_the_edge_when_undoped_eV": -0.035, "change_eV": -0.013}, {"band": "conduction", "at": "0.81 of the way from Γ to X", "from_the_edge_when_undoped_eV": 0.318, "change_eV": -0.024}], "conduction_band_at_the_level_that_one_electron_for_each_dopant_would_reach": {"slope_over_the_undoped_band's": 1.0, "at_each_pair_of_k_points": [1.0, 1.0, 1.0, 1.0], "with_only_the_seven_nearest_put_down_to_the_array": 1.0, "with_the_array's_own_slowing": 0.99, "weight_kept_percent": 99, "on_the_dopant_percent": 1.6, "mostly_in_its_shell": "p", "on_the_replaced_atom_when_undoped_percent": 1.9}, "notes": ["In this method the undoped conduction band has another state 0.03 eV further into the gap than the edge that is followed, and so a narrower gap than is given."]}, "r²SCAN, a meta-GGA": {"k_mesh": "6×6×6, through Γ", "spin": "It was run without spin.", "outcome": "It gives no free carriers.", "undoped_gap_eV": 0.448, "gap_change_eV": -0.007, "conduction_edge": {"shift_eV": 0.023, "weight_kept_percent": 98, "on_the_dopant_percent": 1.1}, "valence_edge": {"shift_eV": 0.031, "weight_kept_percent": 99, "on_the_dopant_percent": 3.2}, "gap_between_the_cell's_filled_and_empty_bands_at_the_k_points_run_eV": 0.368, "next_valleys": [{"band": "conduction", "at": "Γ", "from_the_edge_when_undoped_eV": -0.062, "change_eV": -0.011}, {"band": "conduction", "at": "0.81 of the way from Γ to X", "from_the_edge_when_undoped_eV": 0.346, "change_eV": -0.023}], "conduction_band_at_the_level_that_one_electron_for_each_dopant_would_reach": {"slope_over_the_undoped_band's": 1.0, "at_each_pair_of_k_points": [1.0, 1.0, 1.0, 1.0], "with_only_the_seven_nearest_put_down_to_the_array": 1.0, "with_the_array's_own_slowing": 0.99, "weight_kept_percent": 99, "on_the_dopant_percent": 1.5, "mostly_in_its_shell": "p", "on_the_replaced_atom_when_undoped_percent": 1.9}, "notes": ["The cell's own gap is narrower than that between these edges, since other states lie between them.", "In this method the undoped conduction band has another state 0.06 eV further into the gap than the edge that is followed, and so a narrower gap than is given."]}, "TASK, a meta-GGA made for band gaps": {"k_mesh": "6×6×6, through Γ", "spin": "It was run without spin.", "outcome": "It gives no free carriers.", "undoped_gap_eV": 0.785, "gap_change_eV": -0.012, "conduction_edge": {"shift_eV": 0.021, "weight_kept_percent": 98, "on_the_dopant_percent": 1.0}, "valence_edge": {"shift_eV": 0.033, "weight_kept_percent": 99, "on_the_dopant_percent": 3.2}, "gap_between_the_cell's_filled_and_empty_bands_at_the_k_points_run_eV": 0.686, "next_valleys": [{"band": "conduction", "at": "Γ", "from_the_edge_when_undoped_eV": -0.077, "change_eV": -0.011}, {"band": "conduction", "at": "0.81 of the way from Γ to X", "from_the_edge_when_undoped_eV": 0.439, "change_eV": -0.026}], "conduction_band_at_the_level_that_one_electron_for_each_dopant_would_reach": {"slope_over_the_undoped_band's": 1.0, "at_each_pair_of_k_points": [1.0, 1.01, 1.0, 1.0], "with_only_the_seven_nearest_put_down_to_the_array": 1.0, "with_the_array's_own_slowing": 0.99, "weight_kept_percent": 98, "on_the_dopant_percent": 1.3, "mostly_in_its_shell": "p", "on_the_replaced_atom_when_undoped_percent": 1.9}, "notes": ["The cell's own gap is narrower than that between these edges, since other states lie between them.", "In this method the undoped conduction band has another state 0.08 eV further into the gap than the edge that is followed, and so a narrower gap than is given."]}, "LAK, a meta-GGA made for gaps and bonding": {"k_mesh": "6×6×6, through Γ", "spin": "It was run without spin.", "outcome": "It gives no free carriers.", "undoped_gap_eV": 0.754, "gap_change_eV": -0.01, "conduction_edge": {"shift_eV": 0.022, "weight_kept_percent": 98, "on_the_dopant_percent": 1.1}, "valence_edge": {"shift_eV": 0.033, "weight_kept_percent": 99, "on_the_dopant_percent": 3.5}, "gap_between_the_cell's_filled_and_empty_bands_at_the_k_points_run_eV": 0.743, "next_valleys": [{"band": "conduction", "at": "Γ", "from_the_edge_when_undoped_eV": 0.032, "change_eV": -0.02}, {"band": "conduction", "at": "0.81 of the way from Γ to X", "from_the_edge_when_undoped_eV": 0.3, "change_eV": -0.022}], "conduction_band_at_the_level_that_one_electron_for_each_dopant_would_reach": {"slope_over_the_undoped_band's": 1.0, "at_each_pair_of_k_points": [1.0, 1.0, 1.0, 1.0], "with_only_the_seven_nearest_put_down_to_the_array": 1.0, "with_the_array's_own_slowing": 0.99, "weight_kept_percent": 99, "on_the_dopant_percent": 1.5, "mostly_in_its_shell": "p", "on_the_replaced_atom_when_undoped_percent": 1.9}}, "agreement": "The methods agree on the number of free carriers. At the undoped lattice the gap changes by no more than 0.01 eV in HSE06 and r²SCAN, and narrows in TASK and LAK."}, "run_times": ["PBEsol relaxation of a doped cell in VASP, 6 runs (64 atoms): 230 to 342 s each on 8 vCPUs (AMD EPYC).", "r²SCAN relaxation of a doped cell in VASP (64 atoms): 286 s on 16 vCPUs (AMD EPYC).", "r²SCAN relaxation of a doped cell in VASP (64 atoms): 527 s on 32 vCPUs (AMD EPYC).", "r²SCAN relaxation of a doped cell in VASP (54 atoms): 606 s on 8 vCPUs (AMD EPYC).", "r²SCAN stress of the doped cell in VASP (54 atoms): 665 s on 16 vCPUs (Intel Xeon).", "r²SCAN stress of the undoped cell in VASP (54 atoms): 548 s on 16 vCPUs (Intel Xeon).", "r²SCAN bands of the doped cell in VASP (54 atoms): 566 s on 16 vCPUs (AMD EPYC).", "r²SCAN bands of the undoped cell in VASP (54 atoms): 566 s on 16 vCPUs (AMD EPYC).", "TASK bands of the doped cell in VASP (54 atoms): 875 s on 16 vCPUs (AMD EPYC).", "TASK bands of the undoped cell in VASP (54 atoms): 550 s on 16 vCPUs (AMD EPYC).", "LAK bands of the doped cell in VASP (54 atoms): 706 s on 16 vCPUs (Intel Xeon).", "LAK bands of the undoped cell in VASP (54 atoms): 902 s on 16 vCPUs (AMD EPYC).", "HSE06 bands of the doped cell in VASP (54 atoms): 1,651 s on 32 vCPUs (AMD EPYC).", "HSE06 bands of the undoped cell in VASP (54 atoms): 1,651 s on 32 vCPUs (AMD EPYC)."]}